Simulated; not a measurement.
{"material": "amorphous Al₈₀Mg₁₄Ta₆ oxide", "nominal_atomic_percent": {"Al": 32.13, "Mg": 5.62, "O": 59.84, "Ta": 2.41}, "how_its_cells_were_made": "The learned potential PET-MAD-S 1.6 cooled 6 melts of about 100 atoms (starting temperature 3200 to 3500 K) at 71 to 78 K/ps, with its pressure corrected to DFT's, to 45% of their starting temperature, and then to 300 K in a few ps. VASP, in r²SCAN+rVV10 without spin, then relaxed each glass's atoms and volume at 0 K. Springs kept the hot anions from pairing. So fast a quench leaves more disorder than a real glass has, and the composition may really crystallise or unmix.", "cell": "Number 2 of 6. One cell's values scatter about the glass's.", "atoms_in_the_cell": {"Al": 31, "Mg": 5, "O": 59, "Ta": 3}, "structure": {"method": "A learned potential's quench, last relaxed in r²SCAN+rVV10 by our DFT code.", "cubic_cell_side_angstrom": 10.306, "positions_angstrom": {"Al": [[9.04, 5.22, 1.78], [1.82, 7.01, 7.13], [7.27, 7.5, 2.58], [8.67, 9.65, 0.59], [0.56, 7.79, 1.99], [3.69, 1.5, 0.1], [6.77, 8.31, 5.33], [8.85, 2.22, 1.49], [3.4, 8.75, 1.36], [8.78, 6.92, 7.26], [4.08, 2.66, 5.57], [5.1, 2.25, 2.89], [2.16, 5.52, 4.42], [4.27, 7.36, 4.06], [3.46, 4.79, 1.87], [6.23, 8.28, 10.08], [1.09, 0.27, 1.42], [1.48, 6.13, 0.13], [4.29, 10.18, 4.3], [10.19, 3.95, 5.56], [8.25, 1.61, 8.81], [7.45, 2.92, 4.34], [7.37, 0.19, 3.31], [1.08, 3.26, 0.84], [6.42, 3.44, 0.9], [4.09, 5.3, 6.35], [7.16, 5.38, 9.44], [9.48, 1.25, 5.55], [1.14, 9.46, 4.42], [0.08, 5.18, 8.36], [5.36, 2.89, 8.33]], "Mg": [[9.56, 6.62, 4.64], [1.77, 2.27, 3.67], [5.79, 5.15, 3.71], [1.69, 2.71, 8.22], [4.23, 6.52, 9.39]], "O": [[5.11, 1.98, 1.06], [9.15, 0.2, 9.43], [6.75, 1.84, 7.89], [7.57, 8.27, 0.97], [9.17, 8.36, 8.15], [5.69, 0.56, 3.3], [0.5, 5.08, 4.37], [3.58, 8.88, 3.1], [7.92, 2.51, 10.27], [4.6, 8.18, 0.28], [10.23, 9.95, 5.73], [2.8, 0.1, 0.85], [6.24, 6.81, 9.12], [2.04, 7.7, 1.06], [3.09, 4.22, 5.22], [0.05, 6.42, 6.62], [8.05, 1.25, 4.56], [0.34, 2.35, 4.96], [0.45, 8.01, 3.71], [0.43, 3.88, 7.26], [1.15, 0.38, 3.16], [0.02, 6.31, 1.25], [1.57, 8.82, 7.37], [2.68, 2.0, 6.64], [3.65, 1.75, 3.93], [7.33, 2.86, 2.5], [0.6, 4.45, 9.91], [5.7, 3.15, 4.48], [1.11, 6.6, 8.8], [4.39, 1.42, 8.74], [3.12, 5.47, 0.32], [2.51, 6.93, 5.43], [7.55, 5.04, 0.81], [2.44, 2.64, 10.06], [8.59, 5.55, 8.42], [8.37, 6.23, 3.06], [8.45, 3.91, 5.31], [8.26, 0.52, 1.83], [9.25, 1.31, 7.31], [7.89, 7.07, 5.81], [5.1, 8.7, 5.01], [7.58, 8.81, 3.76], [5.08, 4.12, 2.14], [0.23, 1.67, 0.9], [5.12, 6.12, 5.23], [4.78, 3.73, 6.95], [9.78, 3.67, 1.93], [2.65, 9.89, 5.28], [4.76, 0.87, 6.11], [6.6, 9.8, 9.32], [3.23, 6.02, 3.12], [5.9, 4.07, 9.51], [4.26, 9.3, 7.84], [2.18, 3.6, 2.23], [7.1, 9.55, 6.56], [1.42, 0.67, 8.36], [3.38, 6.16, 7.69], [5.68, 6.96, 2.88], [10.28, 9.21, 1.14]], "Ta": [[10.2, 9.84, 7.77], [5.85, 0.05, 7.64], [2.9, 0.15, 7.1]]}}, "density": {"method": "The volume that VASP's r²SCAN+rVV10 gave after the learned potential's quench.", "known_error": "It was 4% from the measured density (root mean square) in 45 oxide glasses and dense films.", "g_per_cm3": 3.71}, "thermal_conductivity": {"method": "Calculated by the harmonic theory of Allen and Feldman, in r²SCAN+rVV10 without spin, by our plane-wave PAW DFT code. That relaxed the cell's atoms again at its volume, to 0.003 eV/Å, and found its force constants by perturbation theory, at 500 eV and Γ. They were interpolated to 4×4×4 wavevectors, with the long-ranged forces of the Born charges. A mode's diffusivity sums its couplings to the others by the heat flux, and we gave that sum's delta function a Gaussian's standard deviation of 1.5 meV, which is four spacings of the lower half of the modes. The modes have Bose–Einstein statistics, and the structure is frozen at every temperature. Anharmonicity, the long free paths of sound waves, any electrons' heat and a film's interfaces are left out.", "known_error": "It usually reads low, and it failed its check on films. For about 55 bulk oxide glasses at room temperature, it gave a median 0.8 of the measured value, and 0.65 to 1.1 for eight in ten. About a quarter of those were measured as diffusivities, which we multiplied by our own heat capacities. For 19 oxide and nitride films the median was 0.8 too, but that range was 0.5 to 1.6, and it predicted the changes between one laboratory's films no better than assuming none. In–Zn and In–Ga–Zn oxides read 0.45 to 0.75, and no oxide of Hf or Zr could be checked. Other temperatures are nearly unchecked, and the cold values can be much lower still, as Si₃N₄'s was at 100 K.", "at_300_k_w_per_m_k": 1.28, "along_x_y_and_z_at_300_k_w_per_m_k": [1.25, 1.28, 1.32], "by_temperature_w_per_m_k": {"100 K": 0.493, "150 K": 0.779, "200 K": 0.999, "250 K": 1.16, "300 K": 1.28, "400 K": 1.44, "500 K": 1.53, "600 K": 1.58}}, "dielectric_response": {"method": "Perturbation theory in r²SCAN+rVV10 by our DFT code, on a shifted 2×2×2 mesh, with the ions' part from the harmonic modes at Γ. One soft mode can dominate that part in a cell.", "known_error": "These weren't themselves checked against measurements. In 356 oxide cells both constants were a median 2% above those of a method in VASP, whose static constant erred by about 25% against measured oxides. That one was 1.6 to 1.8 times too high for five of nine films with much La or Zr, and only 0.4 to 0.6 of the four highest measured constants, those of Nb₂O₅, SrTa₂O₆, LaLuO₃ and a bismuth borate.", "electronic_dielectric_constant": 2.94, "static_dielectric_constant": 9.34, "mean_born_charges_e": {"Al": 2.76, "Mg": 2.08, "O": -1.87, "Ta": 4.81}}, "run_times": ["r²SCAN+rVV10 relaxation, perturbation theory with a field and Allen–Feldman sums in our DFT code (98 atoms): 376 s on 16 vCPUs (AMD EPYC)."]}